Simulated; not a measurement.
{"formula": "Ag2AlF5", "space_group": "Cmcm", "property": "refractive index and optical absorption", "method": {"name": "r²SCAN by independent particles, moved to HSE06's gap, without excitons, local fields, phonons or spin–orbit coupling", "program": "dft", "known_error": "In our tests on 54 crystals with direct gaps over 1.2 eV, it missed the refractive index measured below the gap by 3% on average, while Abbe numbers were about a quarter too high, and absorption near the edge was often only half the measured."}, "notes": ["The onsets share the error of HSE06's gap. In our tests on 80 compounds of Cu or Ag, HSE06 missed the measured gap by 0.35 eV on average, and was usually too narrow.", "The remaining notes are on the crystal's structure and ground state.", "r²SCAN puts Cu's and Ag's filled d levels too high, so such a compound's gap is typically 1 to 2 eV too narrow, and can close."], "caution": "Some of these results are doubtful; see the notes after them.", "structure": {"cell": {"a": 9.39, "b": 6.081, "c": 7.187}, "sites": [["Ag", "8g", 0.1494, 0.5308, 0.25], ["Al", "4a", 0, 0, 0], ["F", "4c", 0, 0.9416, 0.25], ["F", "8e", 0.1915, 0, 0], ["F", "8f", 0, 0.2896, 0.0396]], "relaxed_in": "r²SCAN", "starting_structure": "a calculated one, made by putting other elements into a structure from the Materials Project or the Crystallography Open Database and relaxing it with the learned potential PET-OMat"}, "values": {"refractive_index_at_long_wavelengths": 1.59, "electronic_permittivity": 2.54, "refractive_index_at_589_nm": 1.61, "refractive_index_at_589_nm_by_polarisation": {"along a": 1.63, "along b": 1.6, "along c": 1.6}, "birefringence_at_long_wavelengths": 0.028, "birefringence_at_589_nm": 0.03, "abbe_number": 52, "onset_of_direct_absorption_at_1_per_μm_eV": 4.45, "onset_above_band_gap_eV": 0.75, "onset_of_direct_absorption_at_10_per_μm_eV": 6.7, "direct_absorption_at_589_nm_per_μm": 0, "efficiency_of_an_ideal_solar_cell_0.5_μm_thick_by_direct_absorption_percent": 0.0}, "ground_state": {"method": "r²SCAN", "program": "dft", "energy_above_hull_meV_per_atom": 33, "magnetic_order": "none"}, "notes_on_the_results": {"notes": ["Every transition is moved up by 1.55 eV, which makes the least direct gap 3.74 eV, as in HSE06. The band gap in HSE06 is 3.70 eV, and without phonons nothing is absorbed between the two.", "The transition across r²SCAN's least direct gap, at Γ, is forbidden or nearly so: its Kane energy 2|p|²/m is under 0.01 eV. The first transition at that point whose mean Kane energy is 1 eV or more lies 2.94 eV higher.", "Direct absorption that is under 1 per μm, but can still matter in a thick piece, begins at the least direct gap of 3.74 eV.", "Some polarisation reaches 1 per μm at 4.20 eV, and at 4.81 eV all of them do, a spread of 0.61 eV. By axis, it is first reached at 4.28 eV along a, 4.81 eV along b and 4.20 eV along c.", "Up to 11 eV, the mean ε₂, smoothed by 0.1 eV, has a peak of 2.1 at 10.2 eV.", "Spin–orbit coupling, which is left out, narrows the band gap by 0.05 eV, and may move the onsets by as much.", "The remaining notes are on the crystal's structure and ground state.", "The crystal's relaxation moved far from the starting structure.", "The crystal lies 33 meV per atom above another structure of this formula, one from Alexandria in space group Immm."]}, "run_times": {"this_property": ["HSE06 single point with band energies (16 atoms, 48 k-points, bands at 4 k-points): 18 s on 16 vCPUs (AMD EPYC).", "r²SCAN single point with independent-particle optics, 2 runs (16 atoms, 96 k-points): 14 s (1 k-point for the optics, 23 empty bands) and 2.9 min (46 empty bands, k·p interpolation between the k-points) on 4 vCPUs (AMD EPYC).", "Together these used 17 vCPU-minutes."]}}